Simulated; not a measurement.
{"formula": "C12H4CoS12", "space_group": "P-1", "property": "orbital make-up of the electronic states", "method": {"name": "r²SCAN+rVV10, with Löwdin's projections of the states", "program": "our DFT code", "known_error": "In our tests on 61 crystals, our DFT code and VASP agreed within 0.05 eV on a centre and 1 point on a share nine times in ten, but another choice of orbitals often changes a share by 10 to 60% of itself, and typically moves a centre by 0.1 eV, or by 0.3 for an early metal's d and 0.7 for a metal's p."}, "notes": ["Our DFT code projects the states on free atoms' orbitals, made orthogonal by Löwdin's method, and our own script averages over energy, so counts and shares are approximate.", "A shell's centre is the mean energy of the middle 80% of its filled states, over all its element's atoms, and its marks are the means around their 10% and 90% points. Its count includes its share of the bonds, so a formally empty shell has one too.", "Energies are from the Fermi level, and states are counted down to −12 eV, or −17 for C 2p and S 3p. A shell may have gaps between its marks, so its centre is a mean and needn't be a level. Weight in a distant band can pull a mark far out, and the centre too.", "Densities of states are of both spins, and are converged to about 5%, except beside narrow peaks and in dips. Those at the Fermi level are averaged over about 0.1 eV, so beside a steep edge they take in its tail.", "The rest of the states lies in shells that aren't named, such as most elements' outer s, or in no orbital, as between the atoms. Most metals' empty p shells aren't projected on, so their neighbours' counts and shares take in part of that weight.", "The remaining notes are on the crystal's structure and ground state.", "Without a U, r²SCAN+rVV10 can turn an insulating salt or complex with moments into a metal.", "r²SCAN+rVV10 can give a metal moments that are too large, or that the real one lacks, and can choose the wrong order."], "structure": {"cell": {"a": 7.657, "b": 10.79, "c": 11.657, "alpha": 66.27, "beta": 83.37, "gamma": 79.05}, "sites": [["Co", "2i", 0.2083, 0.0022, 0.0194], ["C", "2i", 0.0906, 0.3568, 0.1518], ["C", "2i", 0.1199, 0.081, 0.7452], ["C", "2i", 0.1152, 0.306, 0.3841], ["C", "2i", 0.1235, 0.2459, 0.5121], ["C", "2i", 0.1343, 0.4704, 0.1539], ["C", "2i", 0.1716, 0.1974, 0.7431], ["C", "2i", 0.3216, 0.7934, 0.2769], ["C", "2i", 0.3596, 0.5331, 0.8654], ["C", "2i", 0.364, 0.9139, 0.2742], ["C", "2i", 0.3793, 0.7461, 0.5056], ["C", "2i", 0.3996, 0.6492, 0.8642], ["C", "2i", 0.386, 0.6894, 0.6334], ["H", "2i", 0.0713, 0.3407, 0.0686], ["H", "2i", 0.1532, 0.5626, 0.0729], ["H", "2i", 0.336, 0.4441, 0.9485], ["H", "2i", 0.4111, 0.6707, 0.9459], ["S", "2i", 0.0655, 0.2227, 0.2943], ["S", "2i", 0.0884, 0.9465, 0.8861], ["S", "2i", 0.0794, 0.0813, 0.6011], ["S", "2i", 0.1629, 0.4714, 0.2981], ["S", "2i", 0.1842, 0.3304, 0.597], ["S", "2i", 0.2179, 0.211, 0.8771], ["S", "2i", 0.2646, 0.7837, 0.1434], ["S", "2i", 0.3273, 0.6574, 0.4218], ["S", "2i", 0.3601, 0.0556, 0.1377], ["S", "2i", 0.3441, 0.5233, 0.7227], ["S", "2i", 0.4164, 0.9125, 0.4155], ["S", "2i", 0.433, 0.7779, 0.7195]], "relaxed_in": "r²SCAN+rVV10", "starting_structure": "a measured one from the Crystallography Open Database"}, "values": {"filled_shells": {"Co 3d": {"electrons_per_atom": 7.7, "centre_eV": -2.14, "lower_mark_eV": -4.4, "upper_mark_eV": -0.8}, "C 2p": {"electrons_per_atom": 3.1, "centre_eV": null, "lower_mark_eV": null, "upper_mark_eV": -2.8}, "H 1s": {"electrons_per_atom": 0.6, "centre_eV": -8.58, "lower_mark_eV": -11.5, "upper_mark_eV": -5.9}, "S 3p": {"electrons_per_atom": 4.0, "centre_eV": -4.99, "lower_mark_eV": -9.2, "upper_mark_eV": -1.9}}, "states_at_the_fermi_level_per_eV_per_atom": 0.071, "mean_states_per_eV_per_atom_in_ranges_from_the_fermi_level": {"−1.5 to 0 eV": 0.17, "−0.3 to 0 eV": 0.14, "0 to 0.3 eV": 0.18, "0 to 1.5 eV": 0.1}, "shares_at_the_fermi_level_percent": {"S 3p": 58, "C 2p": 29, "Co 3d": 9, "the rest": 4}, "states_at_the_fermi_level_per_eV_per_atom_of_its_element": {"Co 3d": 0.19, "C 2p": 0.05, "H 1s": 0.0, "S 3p": 0.098}}, "ground_state": {"method": "r²SCAN+rVV10", "program": "our DFT code", "energy_above_hull_meV_per_atom": 285, "magnetic_order": "antiferromagnetic"}, "notes_on_the_results": {"notes": ["Part of C 2p lies far down, among the s bands, which pull its lower mark down to −14.3 eV, and can pull its centre too, which comes out at −7.61 eV, so neither is given as a value.", "Within 1.5 eV of the Fermi level the density of states, per eV and atom and averaged over about 0.1 eV, is highest (0.33) at −0.80 eV. It stays above half of that from −1.08 to −0.68 eV. Unaveraged, it is under 0.002, as in a gap or a very light band, from about +0.48 to +0.77 eV."]}, "run_times": {"this_property": ["Our DFT code, r²SCAN+rVV10 single point with density of states (58 atoms, 80 k-points, 441-point k-mesh for the density of states, spin-polarised): 55 min on 16 vCPUs (Intel Xeon)."]}}